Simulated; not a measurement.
{"formula": "NaRuCl6", "space_group": "R-3m", "property": "refractive index and optical absorption", "method": {"name": "r²SCAN+rVV10 by independent particles, moved to HSE06's gap, without excitons, local fields, phonons or spin–orbit coupling", "program": "dft", "known_error": "We have no test on magnets, and in our tests on 54 other crystals with direct gaps over 1.2 eV, it missed the refractive index measured below the gap by 3% on average."}, "notes": ["In a magnet one shift for all transitions is crude, and those within an ion's own shell, which colour many such crystals, are missing. Local fields would lower the index and the absorption most for light polarised perpendicular to its chains.", "The onsets share the error of HSE06's gap. In our one test on a magnet of a 4d or 5d metal HSE06's gap was about 2 eV wider than the measured one, and in 44 magnetic insulators of 3d metals it missed by 0.7 eV on average.", "The remaining notes are on the crystal's structure and ground state.", "Without a U, the gap in r²SCAN+rVV10 of a compound with moments on an open d shell can be several times too narrow.", "r²SCAN+rVV10 can choose the wrong magnetic order, or give one to a crystal that really has none."], "caution": "Some of these results are doubtful; see the notes after them.", "values": {"refractive_index_at_long_wavelengths": 2.2, "electronic_permittivity": 4.85, "refractive_index_at_589_nm": 2.88, "refractive_index_at_589_nm_by_polarisation": {"across c": 2.92, "along c": 2.79}, "birefringence_at_long_wavelengths": 0.022, "birefringence_at_589_nm": 0.129, "abbe_number": null, "onset_of_direct_absorption_at_1_per_μm_eV": 2.02, "onset_above_band_gap_eV": 0.33, "onset_of_direct_absorption_at_10_per_μm_eV": 2.23, "direct_absorption_at_589_nm_per_μm": 5.4, "efficiency_of_an_ideal_solar_cell_0.5_μm_thick_by_direct_absorption_percent": 18.3}, "structure": {"cell": {"a": 10.382, "c": 7.158}, "sites": [["Na", "3a", 0, 0, 0], ["Ru", "3b", 0, 0, 0.5], ["Cl", "18h", 0.1041, 0.8959, 0.6869]], "relaxed_in": "r²SCAN+rVV10", "starting_structure": "a calculated one, made by putting other elements into a structure from the Materials Project or the Crystallography Open Database and relaxing it with the learned potential PET-OMat"}, "ground_state": {"method": "r²SCAN+rVV10", "program": "dft", "energy_above_hull_meV_per_atom": 58, "magnetic_order": "antiferromagnetic"}, "notes_on_the_results": {"notes": ["Every transition is moved up by 0.85 eV, which makes the least direct gap 1.94 eV, as in HSE06. The band gap in HSE06 is 1.69 eV, and without phonons nothing is absorbed between the two.", "The transition across r²SCAN+rVV10's least direct gap is forbidden or nearly so: its Kane energy 2|p|²/m is under 0.01 eV. The first transition at that point whose mean Kane energy is 1 eV or more lies 2.08 eV higher.", "The polarisations' onsets lie close together: their spread, from where one reaches 1 per μm to where all do, is 0.01 eV.", "Up to 9 eV, the mean ε₂, smoothed by 0.1 eV, has peaks of 6.7 at 2.6 eV, 5.1 at 4.1 eV and 2.9 at 6.1 eV.", "Light of 589 nm lies above the direct gap, so the index there is the real part of a complex one, which we haven't tested and which can change fast with the wavelength. The mean index rises by 0.2928 from 656 to 486 nm, for an Abbe number of 6.4, which doesn't count, since the crystal absorbs at or near those wavelengths.", "Sunlight (AM1.5G) offers 22.8 mA/cm² above the band gap of 1.69 eV, of which a film 500 nm thick on a mirror, with no reflection at its front, absorbs 14.4 by direct transitions. With only the radiative loss of a perfect absorber with that gap, a film's efficiency would be 18.3%.", "The remaining notes are on the crystal's structure and ground state.", "The ground state leaves out spin–orbit coupling, which is strong on Ru, and can change or remove the moments, and with them the order and any gap."]}, "run_times": {"this_property": ["HSE06 single point with band energies (16 atoms, 3×3×3 k-mesh, bands at 4 k-points, spin-polarised): 49 s on 16 vCPUs (AMD EPYC).", "r²SCAN+rVV10 single point with independent-particle optics (16 atoms, 108 k-points, 157 bands, k·p interpolation between the k-points, spin-polarised): 41 s on 16 vCPUs (AMD EPYC).", "r²SCAN+rVV10 single point with independent-particle optics (16 atoms, 108 k-points, 1 k-point for the optics, 35 empty bands, spin-polarised): 21 s on 16 vCPUs (AMD EPYC).", "Together these used 30 vCPU-minutes."]}}